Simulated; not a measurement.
{"title": "First ligand exchange, on hydroxylated hexagonal La₂O₃(0001), with 10.0 OH per nm²: AlMe₃ monomer binds at O–H and loses Me as CH₄", "sort": "first ligand exchange", "process": "Steps of this sort occur in a precursor's half-cycle of atomic layer deposition. These molecules and this surface are one of many combinations that were calculated for comparison, and need not be a working process.", "equation": "O–H* + AlMe₃ → O–AlMe₂* + CH₄", "notation": "A star marks what is bound to the surface. Me is methyl. AlMe₃ arrives as a monomer. Such compounds can form dimers or chains, and the energies leave out what it takes to part those.", "surface": "hydroxylated hexagonal La₂O₃(0001), with 10.0 OH per nm²", "molecules": ["AlMe₃, trimethylaluminium (TMA)", "CH₄, methane"], "series": [{"series": "on several surfaces: AlMe₃ monomer binds at X–H and loses Me as CH₄", "what_changes": "the surface", "here": "hydroxylated hexagonal La₂O₃(0001), with 10.0 OH per nm²"}, {"series": "on hydroxylated hexagonal La₂O₃(0001), with 10.0 OH per nm²: MMe₃ binds at O–H and loses Me as CH₄", "what_changes": "the central atom M", "here": "Al (monomer)"}], "method": {"slab": "The slab was cut from the bulk crystal, with 2 layers of five planes, of which the lowest is held. Water was split on it, at places that were sought with the learned potential PET-MAD and ranked in r²SCAN+rVV10. Its top layer is an oxyhydroxide, with one OH in twelve buried. Its back is bare and relaxed. The cell has r²SCAN+rVV10's own lattice constants. The ending has many forms. This is the lowest that a search found in this cell, and an adsorbate may bring about a lower one. For this record DFT relaxed all but the 45 held atoms of the slab's 108 (La₃₆H₁₂O₆₀), in a periodic cell of 11.79 by 11.79 Å at 120° (1.20 nm²) that is 27.5 Å high.", "dft": "Plane-wave PAW DFT in our DFT code, with a cutoff of 540 eV (around which the plane waves fade out), the Γ point alone, Gaussian smearing of 0.01 eV and a dipole correction. Each gas is one molecule in a box, at the same cutoff. Structures were converged on r²SCAN+rVV10's own forces, to 0.03 eV/Å unless a doubt says otherwise, by our optimiser, in which a learned potential only chooses the next point. Each energy is then a single point with a search for lower electronic states, magnetic ones included. The values in HSE06-D3(BJ), rev-vdW-DF2, RPBE and ωB97M-V are such single points on r²SCAN+rVV10's structures, and not those methods' own minima or saddles. RPBE has no dispersion term, so can put a state that dispersion binds, as it does a large adsorbed molecule, far too high.", "search": "Paths were searched with the potential PET-MAD (PET-MAD-S 1.6, learned from r²SCAN without spin), with D3(BJ) added. From 32 choices of reacting atoms it relaxed 224 poses with the bonds half made, tried to climb from 32 of them to saddles, and drove the bonds from 20 other starts, and found 50 paths, repeats included. The choices were of these sorts: at an OH bonded to two La, with that group's own hydrogen; at an OH bonded to three La, with that group's own hydrogen; at an OH bonded to three La, with the proton of a neighbour, an OH bonded to two La; at an OH bonded to two La, with the proton of a neighbour, an OH bonded to three La; at an OH bonded to three La, with that group's own hydrogen, from a start that also touches an OH bonded to three La. A second learned potential made 190 further searches for saddles and relaxed 200 poses of the adsorbed gas. The path that is given began as the second potential's proposal. 9 of the lowest paths were then tried in DFT. The record gives one that runs downhill from the gas if there is one, and otherwise the lowest, preferring those without side reactions. Each saddle has a negative curvature in DFT, and was followed down on both sides. A lower path, or another reaction altogether, may exist. Any barrier between the gas and the path's start wasn't searched for in DFT.", "zero_point_terms": "They are harmonic, from the vibrations of 17 atoms at and around the reacting bonds, with all the others held. Each is for r²SCAN+rVV10's own states, and needn't suit a method whose value is between others.", "warnings": "The optimiser's points go through the program's interface for dynamics, which can warn of a trajectory's energy whenever the search jumps to an unrelated structure. A real change of electronic state at a given structure shows against its single point, and is then listed as a doubt."}, "known_errors": ["This sort of step missed our check against measurements. Against 4 measured apparent activation energies, of silanes with silica's OH and of water with Al–CH₃, with zero-point terms added, r²SCAN+rVV10 was off by 0.27 eV on average (31% of their mean size), and too low in 2. On the same structures the error was 0.26 eV (30%) in HSE06-D3(BJ), 0.28 eV (33%) in rev-vdW-DF2, 0.48 eV (56%) in RPBE. Of 5 differences over 0.3 eV between those cases, r²SCAN+rVV10 had the right sign in 3, and was off by 0.45 eV (55%) on average. One reference was measured in supercritical CO₂, and one is our slope through two measured rates. No barrier of a metal precursor, or on a nitride, was checked. As a rough test of energies, one molecule's ligand exchanges in r²SCAN+rVV10 released this share of a whole cycle's measured heat, which includes the film's condensation: 72% for Al₂O₃.", "In 97 random steps of this kind, searched with one potential, a second search with twice the tries found a path more than 0.1 eV lower, or one with no barrier, in 16, where barriers averaged 0.9 eV. Three slower ones hadn't ended, and neither search can find a mechanism that wasn't among its routes.", "On our structures, mostly of non-metals, VASP's single points repeated 133 of r²SCAN+rVV10's barriers to 0.008 eV on average (1% of their mean size), and 159 reaction energies to 0.012 eV (1%). A finer k-mesh moved such values by under 0.01 eV on average (under 1%), and by 0.17 eV at most.", "Energies are electronic ones, extrapolated to no smearing, with no zero-point, thermal or entropy terms and no spin–orbit coupling. They hold for this slab and coverage, and the slab's size wasn't varied for this case."], "doubts": ["Some of these results are doubtful; see the notes after them."], "reacting_bonds": {"site_and_mechanism": "at an OH bonded to two La, with that group's own hydrogen", "bonds_to_form": ["H104–C110", "Al109–O101"], "bonds_to_break": ["O101–H104", "Al109–C110"]}, "outcome": "One saddle was found on the path.", "values": [{"quantity": "barrier", "definition": "The energy of the saddle less that of the adsorbed complex. The path itself starts 0.21 eV above the latter, and no barrier between those two was calculated.", "eV": {"r²SCAN+rVV10": 0.72, "HSE06-D3(BJ)": 0.74, "rev-vdW-DF2": 0.72, "RPBE": 0.83, "ωB97M-V": 0.78}, "agreement": "The slab's 4 methods with dispersion span 0.06 eV, or 8% of r²SCAN+rVV10's value.", "zero_point_term_to_add_eV": {"r²SCAN+rVV10": -0.05}}, {"quantity": "saddle's energy from the gas", "definition": "The energy of the saddle less that of the reactants apart. It's negative where the saddle lies below the gas's level.", "eV": {"r²SCAN+rVV10": -1.6, "HSE06-D3(BJ)": -1.73, "rev-vdW-DF2": -1.3, "RPBE": -0.25, "ωB97M-V": -1.52}, "agreement": "The slab's 4 methods with dispersion agree on the sign, and span 0.43 eV, or 27% of r²SCAN+rVV10's value. RPBE, without dispersion, has the same sign as r²SCAN+rVV10.", "zero_point_term_to_add_eV": {"r²SCAN+rVV10": 0.02}}, {"quantity": "reverse barrier", "definition": "The energy of the saddle less that of the path's end.", "eV": {"r²SCAN+rVV10": 1.92, "HSE06-D3(BJ)": 1.87, "rev-vdW-DF2": 1.91, "RPBE": 2.0, "ωB97M-V": 1.95}, "agreement": "The slab's 4 methods with dispersion span 0.08 eV, or 4% of r²SCAN+rVV10's value.", "zero_point_term_to_add_eV": {"r²SCAN+rVV10": -0.08}}, {"quantity": "adsorption energy", "definition": "The energy of the adsorbed complex less that of the reactants apart. It's negative where the gas binds, before it reacts. Only places near the reacting sites were searched.", "eV": {"r²SCAN+rVV10": -2.32, "HSE06-D3(BJ)": -2.47, "rev-vdW-DF2": -2.01, "RPBE": -1.08, "ωB97M-V": -2.3}, "agreement": "The slab's 4 methods with dispersion agree on the sign, and span 0.46 eV, or 20% of r²SCAN+rVV10's value. RPBE, without dispersion, has the same sign as r²SCAN+rVV10.", "zero_point_term_to_add_eV": {"r²SCAN+rVV10": 0.07}}, {"quantity": "reaction energy", "definition": "The energy of the products apart less that of the reactants apart. It's negative where the step releases energy. The surface after was relaxed from this path's end, and may not be in its lowest form.", "eV": {"r²SCAN+rVV10": -3.29, "HSE06-D3(BJ)": -3.34, "rev-vdW-DF2": -3.03, "RPBE": -2.43, "ωB97M-V": -3.23}, "agreement": "The slab's 4 methods with dispersion agree on the sign, and span 0.31 eV, or 9% of r²SCAN+rVV10's value. RPBE, without dispersion, has the same sign as r²SCAN+rVV10.", "zero_point_term_to_add_eV": {"r²SCAN+rVV10": 0.05}}, {"quantity": "reaction energy before anything leaves", "definition": "The energy of the path's end less that of the reactants apart.", "eV": {"r²SCAN+rVV10": -3.52, "HSE06-D3(BJ)": -3.6, "rev-vdW-DF2": -3.2, "RPBE": -2.25, "ωB97M-V": -3.47}, "agreement": "The slab's 4 methods with dispersion agree on the sign, and span 0.40 eV, or 11% of r²SCAN+rVV10's value. RPBE, without dispersion, has the same sign as r²SCAN+rVV10.", "zero_point_term_to_add_eV": {"r²SCAN+rVV10": 0.09}}, {"quantity": "desorption energy of what leaves", "definition": "The energy of the products apart less that of the path's end. It includes the surface's relaxation afterwards, and no barrier to it was searched for.", "eV": {"r²SCAN+rVV10": 0.23, "HSE06-D3(BJ)": 0.25, "rev-vdW-DF2": 0.17, "RPBE": -0.18, "ωB97M-V": 0.23}, "agreement": "The slab's 4 methods with dispersion agree on the sign, and span 0.08 eV, or 35% of r²SCAN+rVV10's value. RPBE, without dispersion, has the opposite sign to r²SCAN+rVV10.", "zero_point_term_to_add_eV": {"r²SCAN+rVV10": -0.04}}], "rate_constants": {"about": "log₁₀ of rates in s⁻¹ over one saddle at one site, by harmonic transition-state theory. Each takes its method's energies, and r²SCAN+rVV10's quantum vibrations of the atoms that the zero-point terms cover, with those under 50 cm⁻¹ raised to that. The spread is that of the methods with dispersion. It isn't the whole error, since tunnelling, other paths, anharmonic motion and the other atoms' entropy are left out. None is given where a barrier is too low for the theory, or from a molecule that the method binds by under 3kT. They haven't been checked against measurements, and aren't rates of growth or etching.", "tables": [{"of": "From the adsorbed complex over the saddle. The molecule can desorb instead, so this doesn't rank gases by how readily they react.", "rates": [{"celsius": 100, "log10_per_second": {"r²SCAN+rVV10": 3.3, "HSE06-D3(BJ)": 3.0, "rev-vdW-DF2": 3.4, "RPBE": 1.8, "ωB97M-V": 2.5}, "spread_in_decades": 0.9}, {"celsius": 200, "log10_per_second": {"r²SCAN+rVV10": 5.2, "HSE06-D3(BJ)": 5.0, "rev-vdW-DF2": 5.3, "RPBE": 4.1, "ωB97M-V": 4.6}, "spread_in_decades": 0.7}, {"celsius": 300, "log10_per_second": {"r²SCAN+rVV10": 6.5, "HSE06-D3(BJ)": 6.3, "rev-vdW-DF2": 6.5, "RPBE": 5.5, "ωB97M-V": 5.9}, "spread_in_decades": 0.6}, {"celsius": 400, "log10_per_second": {"r²SCAN+rVV10": 7.3, "HSE06-D3(BJ)": 7.2, "rev-vdW-DF2": 7.4, "RPBE": 6.5, "ωB97M-V": 6.9}, "spread_in_decades": 0.5}]}, {"of": "Backwards from the path's end over the saddle. The molecule can desorb instead, so this doesn't rank gases by how readily they react.", "rates": [{"celsius": 100, "log10_per_second": {"r²SCAN+rVV10": -13.7, "HSE06-D3(BJ)": -13.0, "rev-vdW-DF2": -13.5, "RPBE": null, "ωB97M-V": -14.0}, "spread_in_decades": 1.0}, {"celsius": 200, "log10_per_second": {"r²SCAN+rVV10": -8.5, "HSE06-D3(BJ)": -7.9, "rev-vdW-DF2": -8.3, "RPBE": null, "ωB97M-V": -8.7}, "spread_in_decades": 0.8}, {"celsius": 300, "log10_per_second": {"r²SCAN+rVV10": -5.1, "HSE06-D3(BJ)": -4.6, "rev-vdW-DF2": null, "RPBE": null, "ωB97M-V": -5.3}}, {"celsius": 400, "log10_per_second": {"r²SCAN+rVV10": -2.7, "HSE06-D3(BJ)": -2.3, "rev-vdW-DF2": null, "RPBE": null, "ωB97M-V": -2.9}}]}]}, "notes": ["A separate search over sites and conformers found no product of this equation alone that lies more than 0.05 eV below this path's."], "states": {"about": "All of these are r²SCAN+rVV10's, unless a key names another method. An atom's number is its place in the cell, and a bonded neighbour is any atom within about 1.3 times the sum of the covalent radii, which at a saddle can be a mere contact. Energies count from the surface before the step, with any arriving gas far away. An imaginary wavenumber is from DFT's curvature along a direction that the optimiser's model gave, so its size is a lower limit. Stiff vibrations are the harmonic ones above 1300 cm⁻¹, of the atoms around the reacting bonds alone. A slab's gap and edges are those of the whole thin slab at its k-points, surface states and underside included, so they aren't the material's own. Where a molecule has no bound empty level, its LUMO is a state of its box. The dipole is the whole cell's, and is positive where its positive end is on top.", "in_order": [{"state": "the surface before the step", "is": "a minimum", "lengths_Å": {"O101–H104": 0.96}, "stiff_vibrations_per_cm": [3828], "bonded_neighbours_Å": {"O101": "H104 0.96, La80 2.48, La78 2.50", "H104": "O101 0.96"}, "bader_charges_e": {"O101": -1.28, "H104": 0.53}, "gap_eV": {"r²SCAN+rVV10": 3.76, "HSE06-D3(BJ)": 4.39}, "band_edges_from_the_vacuum_eV": {"r²SCAN+rVV10": {"highest_filled": -4.61, "lowest_empty": -0.85}, "HSE06-D3(BJ)": {"highest_filled": -5.22, "lowest_empty": -0.83}}, "dipole_e_Å": 0.69}, {"state": "the arriving gas", "is": "a molecule of AlC₃H₉", "lengths_Å": {"Al109–C110": 1.95}, "bonded_neighbours_Å": {"Al109": "C110 1.95, C114 1.95, C118 1.95", "C110": "H113 1.09, H112 1.09, H111 1.10, Al109 1.95"}, "bader_charges_e": {"Al109": 2.35, "C110": -0.75}, "homo_lumo_gap_eV": {"r²SCAN+rVV10": 5.74, "HSE06-D3(BJ)": 6.39}}, {"state": "the adsorbed complex", "is": "a minimum off the path, the lowest that was found with the gas whole, which may lie at another site", "energy_eV": -2.32, "lengths_Å": {"Al109–C110": 2.0, "Al109–O93": 1.85, "Al109–H96": 2.31}, "bonded_neighbours_Å": {"O93": "H96 0.98, Al109 1.85, La74 2.60, La78 2.62", "H96": "O93 0.98, La74 2.65", "Al109": "O93 1.85, C114 1.99, C110 2.00, C118 2.00", "C110": "H111 1.10, H113 1.10, H112 1.10, Al109 2.00"}, "bader_charges_e": {"O93": -1.44, "H96": 0.58, "Al109": 2.44, "C110": -0.67, "sum over the atoms from the gas": 0.01}, "gap_eV": {"r²SCAN+rVV10": 4.04, "HSE06-D3(BJ)": 4.77}, "dipole_e_Å": 0.08, "other_bonds_since_the_reactants": "La75–O101 and O93–Al109 formed"}, {"state": "the path's start", "is": "a minimum", "energy_eV": -2.11, "lengths_Å": {"H104–C110": 2.66, "Al109–O101": 1.85, "O101–H104": 0.98, "Al109–C110": 2.0}}, {"state": "the saddle", "is": "a saddle", "energy_eV": -1.6, "lengths_Å": {"H104–C110": 1.74, "Al109–O101": 1.89, "O101–H104": 1.03, "Al109–C110": 2.37}, "angles_deg": {"O101–H104–C110": 150, "Al109–C110–H104": 54, "H104–O101–Al109": 78, "C110–Al109–O101": 77}, "imaginary_wavenumber_per_cm": 217, "bonded_neighbours_Å": {"O101": "H104 1.03, Al109 1.89, La80 2.50, La78 2.53", "H104": "O101 1.03, Al109 1.96", "Al109": "O101 1.89, O93 1.98, H104 1.96, C118 1.98, C114 2.02, C110 2.37", "C110": "H111 1.10, H113 1.10, H112 1.11, Al109 2.37"}, "bader_charges_e": {"O101": -1.46, "H104": 0.55, "Al109": 2.46, "C110": -0.54}, "gap_eV": {"r²SCAN+rVV10": 3.33, "HSE06-D3(BJ)": 3.97}, "dipole_e_Å": -0.13, "other_bonds_since_the_reactants": "O93–Al109 formed"}, {"state": "the path's end", "is": "a minimum", "energy_eV": -3.52, "lengths_Å": {"H104–C110": 1.09, "Al109–O101": 1.76, "O101–H104": 2.76, "Al109–C110": 4.15}, "bonded_neighbours_Å": {"O101": "Al109 1.76, La78 2.45, La80 2.45, La75 2.99", "H104": "C110 1.09", "Al109": "O101 1.76, O93 1.85, C118 1.99, C114 2.00", "C110": "H113 1.09, H111 1.09, H112 1.09, H104 1.09"}, "bader_charges_e": {"O101": -1.54, "H104": 0.0, "Al109": 2.47, "C110": -0.01}, "gap_eV": {"r²SCAN+rVV10": 3.9, "HSE06-D3(BJ)": 4.57}, "dipole_e_Å": 0.29, "other_bonds_since_the_reactants": "O65–La81, La75–O101 and O93–Al109 formed, and O65–La75 parted"}, {"state": "the surface after the step", "is": "a minimum", "lengths_Å": {"Al109–O101": 1.76}, "bonded_neighbours_Å": {"O101": "Al109 1.76, La80 2.43, La78 2.46, La75 2.96", "Al109": "O101 1.76, O93 1.86, C118 1.99, C114 2.00"}, "bader_charges_e": {"O101": -1.54, "Al109": 2.47}, "gap_eV": {"r²SCAN+rVV10": 3.89, "HSE06-D3(BJ)": 4.58}, "band_edges_from_the_vacuum_eV": {"r²SCAN+rVV10": {"highest_filled": -5.21, "lowest_empty": -1.32}, "HSE06-D3(BJ)": {"highest_filled": -5.84, "lowest_empty": -1.27}}, "dipole_e_Å": 0.26, "other_bonds_since_the_reactants": "O65–La81, La75–O101 and O93–Al109 formed, and O65–La75 parted"}, {"state": "the leaving gas", "is": "a molecule of CH₄", "lengths_Å": {"H104–C110": 1.09}, "bonded_neighbours_Å": {"H104": "C110 1.09", "C110": "H104 1.09, H112 1.09, H111 1.09, H113 1.09"}, "bader_charges_e": {"H104": -0.01, "C110": 0.02}, "homo_lumo_gap_eV": {"r²SCAN+rVV10": 9.74, "HSE06-D3(BJ)": 10.18}}]}, "structures": {"about": "Positions in Å of the reacting groups and the atoms that hold them, with the vacuum along +z. The slab is periodic in its plane, so two bonded atoms may be printed a cell apart. The minima and saddles are r²SCAN+rVV10's.", "the path's start": "La75 -4.01 11.51 15.67; La78 -0.01 11.01 15.75; La80 -1.98 7.96 15.91; O93 1.77 10.01 17.27; O101 -1.27 9.77 17.68; H104 -2.23 9.97 17.60; Al109 -0.92 10.04 19.48; C110 -2.77 10.28 20.18; H111 -2.79 10.57 21.24; H112 -3.37 9.36 20.11; H113 -3.34 11.06 19.65; C114 0.15 11.73 19.69; H115 -0.18 12.59 19.09; H116 1.24 11.64 19.53; H117 0.04 12.05 20.73; C118 0.07 8.47 20.19; H119 0.32 8.64 21.24; H120 -0.50 7.54 20.16; H121 1.03 8.27 19.69", "the saddle": "La75 -3.77 11.64 15.83; La78 0.01 11.01 15.63; La80 -2.09 7.98 15.93; O93 1.14 9.71 17.65; O101 -1.38 9.87 17.41; H104 -2.03 10.34 18.04; Al109 -0.30 10.12 18.94; C110 -2.36 11.14 19.55; H111 -2.28 10.79 20.58; H112 -3.43 10.97 19.30; H113 -2.24 12.23 19.60; C114 0.61 11.79 19.60; H115 0.32 12.71 19.08; H116 1.72 11.75 19.61; H117 0.32 11.97 20.64; C118 -0.32 8.55 20.15; H119 -0.44 8.86 21.19; H120 -1.15 7.86 19.96; H121 0.60 7.95 20.12", "the path's end": "La75 -3.65 11.64 15.93; La78 -0.02 11.01 15.66; La80 -2.11 8.01 15.98; O93 1.07 9.63 17.77; O101 -1.55 10.00 17.29; H104 -3.35 11.19 19.00; Al109 -0.52 9.87 18.70; C110 -4.31 11.34 19.50; H111 -4.59 10.42 20.01; H112 -5.09 11.60 18.79; H113 -4.21 12.13 20.24; C114 -0.25 11.58 19.70; H115 0.06 12.45 19.11; H116 0.52 11.45 20.47; H117 -1.15 11.89 20.25; C118 -1.00 8.37 19.92; H119 -1.55 8.77 20.78; H120 -1.64 7.60 19.47; H121 -0.13 7.85 20.35"}, "notes_on_the_results": {"doubts": ["By the path's end, O65–La81 formed too. The equation doesn't show that, and the energies include it."]}, "run_times": ["search for the step's paths with the learned potential PET-MAD and D3(BJ) (121 atoms): 4,909 s on 16 vCPUs (AMD EPYC).", "first guesses at the step's saddles with the learned potential PET-MAD and D3(BJ) (121 atoms): 441 s on 16 vCPUs (AMD EPYC).", "searches for saddles and their ends with a learned potential, and not DFT, 3 runs (121 atoms): 44 to 80 s each on one shared H100.", "turning groups about their bonds, with no energies: 2 s on 4 vCPUs (AMD EPYC).", "relaxations with a learned potential, and not DFT, 2 runs (116 to 121 atoms): 37 to 60 s each on one shared H100.", "checks of the proposed structures with the learned potential PET-MAD and D3(BJ), 2 runs (121 atoms): 87 to 254 s each on 8 vCPUs (AMD EPYC).", "r²SCAN+rVV10 relaxation in our DFT code, with the learned potential PET-MAD choosing the steps, 10 runs (108 to 121 atoms): 62 to 185 s each on 16 vCPUs (AMD EPYC, Intel Xeon).", "r²SCAN+rVV10 single point in our DFT code, with a search for lower electronic states, 13 runs (108 to 121 atoms): 66 to 323 s each on 16 vCPUs (AMD EPYC, Intel Xeon).", "r²SCAN+rVV10 relaxation of a molecule in our DFT code, with the learned potential PET-MAD choosing the steps, 3 runs (5 to 13 atoms): 15 to 27 s each on 8 vCPUs (AMD EPYC).", "r²SCAN+rVV10 single point of a molecule in our DFT code, with a search for lower electronic states, 3 runs (5 to 13 atoms): 15 to 34 s each on 8 vCPUs (AMD EPYC, AMD EPYC 9755).", "r²SCAN+rVV10 search for saddles and their ends in our DFT code, with the learned potential PET-MAD choosing the steps (121 atoms): 2,876 s on 16 vCPUs (Intel Xeon).", "search for the lowest product with the learned potential PET-MAD and D3(BJ) (121 atoms): 549 s on 16 vCPUs (AMD EPYC).", "rev-vdW-DF2 single point of a molecule in our DFT code, with a search for lower electronic states, 2 runs (5 to 13 atoms): 18 to 22 s each on 8 vCPUs (AMD EPYC).", "RPBE single point of a molecule in our DFT code, with a search for lower electronic states, 2 runs (5 to 13 atoms): 9 to 17 s each on 8 vCPUs (AMD EPYC).", "HSE06-D3(BJ) single point of a molecule in our DFT code, with a search for lower electronic states, 2 runs (5 to 13 atoms): 22 to 23 s each on 8 vCPUs (AMD EPYC).", "ωB97M-V single point of a molecule in our DFT code, with a search for lower electronic states, 2 runs (5 to 13 atoms): 50 to 65 s each on 8 vCPUs (AMD EPYC).", "rev-vdW-DF2 single point in our DFT code, with a search for lower electronic states (108 atoms): 82 s on 16 vCPUs (Intel Xeon).", "RPBE single point in our DFT code, with a search for lower electronic states (108 atoms): 58 s on 16 vCPUs (AMD EPYC).", "HSE06-D3(BJ) single point in our DFT code, with a search for lower electronic states (108 atoms): 16 s on one H200.", "ωB97M-V single point in our DFT code, with a search for lower electronic states (108 atoms): 27 s on one H200.", "rev-vdW-DF2 single points on 4 structures in our DFT code, with a search for lower electronic states (121 atoms): 208 s on 16 vCPUs (AMD EPYC).", "RPBE single points on 4 structures in our DFT code, with a search for lower electronic states (121 atoms): 418 s on 16 vCPUs (AMD EPYC 9755).", "HSE06-D3(BJ) single points on 4 structures in our DFT code, with a search for lower electronic states (121 atoms): 66 s on one H100.", "ωB97M-V single points on 4 structures in our DFT code, with a search for lower electronic states (121 atoms): 158 s on one H100.", "r²SCAN+rVV10 force constants by finite differences in our DFT code, 5 runs (108 to 121 atoms): 231 to 1,740 s each on 16 vCPUs (AMD EPYC, AMD EPYC 9755, Intel Xeon, Intel Xeon 6975P-C, Intel Xeon Platinum 8488C).", "r²SCAN+rVV10 force constants by finite differences in our DFT code, 2 runs (5 to 13 atoms): 101 to 294 s each on 8 vCPUs (AMD EPYC)."]}